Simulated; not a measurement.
{"formula": "MnGaRhO6", "space_group": "P4_2nm", "property": "relaxed structure and formation energy", "method": {"name": "r²SCAN+U (U = 1.7 eV on Mn)", "program": "dft", "known_error": "On oxides and halides with a U in our tests, it missed measured formation enthalpies by 0.03 eV per atom and volumes by 1% on average. Its competing phases and elements may have used any of our builds. Put on one zero, their energies agreed within 0.13 meV per atom in nine of ten, but about one magnetic run in fifty ended in another state."}, "notes": ["A learned potential took the relaxation's first steps, and DFT finished it. No distortion of lower symmetry was looked for, except any that an order of spins or orbitals brings, so the crystal may be unstable against one.", "The hull is built from a list of measured and predicted phases of these elements, in the same method. Most of those were relaxed by a learned potential and then loosely by DFT, which in a few left the potential's cell as it was.", "The energies of the metals with a U, and of O₂, F₂ and Cl₂, each have a shift that is fitted to measured formation enthalpies.", "A label such as O1 counts that element's sites, in the structure's order.", "The formation energy is relative to Mn's fitted energy, α-Ga, fcc Rh and O₂'s fitted energy.", "Our list of phases has no other structure of this formula, so none was compared.", "The calculation leaves out spin–orbit coupling, which is strong on Rh, and can change or remove the moments, and with them the order and any gap.", "r²SCAN+U can choose the wrong magnetic order, or give one to a crystal that really has none."], "caution": "Some of these results are doubtful; see the notes after them.", "structure": {"cell": {"a": 4.468, "c": 8.934}, "sites": [["Mn", "2a", 0, 0, 0], ["Ga", "2a", 0, 0, 0.3317], ["Rh", "2a", 0, 0, 0.6653], ["O", "4c", 0.1902, 0.1902, 0.8372], ["O", "4c", 0.1938, 0.1938, 0.1624], ["O", "4c", 0.1987, 0.1987, 0.4981]], "relaxed_in": "r²SCAN+U (U = 1.7 eV on Mn)", "before_relaxation": {"source": "a calculated one from the Alexandria database", "space_group": "P4_2nm", "cell": {"a": 4.54, "c": 9.096}, "sites": [["Mn", "2a", 0, 0, 0], ["Ga", "2a", 0, 0, 0.332], ["Rh", "2a", 0, 0, 0.6656], ["O", "4c", 0.1906, 0.1906, 0.837], ["O", "4c", 0.1935, 0.1935, 0.1635], ["O", "4c", 0.1976, 0.1976, 0.4981]]}}, "values": {"formation_energy_eV_per_atom": -1.514, "energy_above_hull_meV_per_atom": 53, "band_gap_eV": 0.0, "states_at_fermi_level_per_eV_per_atom": 0.02, "unenhanced_sommerfeld_coefficient_mJ_per_K2_per_mol_of_atoms": 0.06, "density_g_per_cm3": 6.03, "volume_Å3_per_atom": 9.91, "magnetic_order": "ferrimagnetic", "kind_of_order_is_decided_in_this_method": true, "net_moment_μB_per_formula_unit": 1.0, "dimensions_of_bonding": 3, "is_polar": true, "nearest_neighbours_Å": {"Mn–O": 1.89, "Rh–O": 1.93, "Ga–O": 1.95}, "neighbours": {"Mn": "6 O (2 at 1.89 and 4 at 1.90 Å) [MnO₆ octahedron, angles 79 to 100°]", "Ga": "6 O (4 at 1.95 and 2 at 1.96 Å) [GaO₆ octahedron, angles 78 to 101°]", "Rh": "6 O (2 at 1.93 and 4 at 1.95 Å) [RhO₆ octahedron, angles 76 to 102°]", "O1": "1 Mn at 1.89 Å, 1 Rh at 1.95 Å and 1 Ga at 1.96 Å", "O2": "1 Mn at 1.90 Å, 1 Rh at 1.93 Å and 1 Ga at 1.95 Å", "O3": "1 Mn at 1.90 Å, 1 Ga at 1.95 Å and 1 Rh at 1.95 Å"}, "shortest_distances_of_other_pairs_Å": {"Mn–Ga": 2.96, "Ga–Rh": 2.98, "Mn–Rh": 2.99}, "lowest_mixture_of_other_formulas": [{"formula": "MnO2", "space_group": "P4_2/mnm", "share_of_atoms": 0.333, "formation_energy_eV_per_atom": -1.836, "structure_is_from": "the Materials Project"}, {"formula": "RhO2", "space_group": "P4_2/mnm", "share_of_atoms": 0.333, "formation_energy_eV_per_atom": -1.055, "structure_is_from": "the Materials Project"}, {"formula": "Ga2O3", "space_group": "C2/m", "share_of_atoms": 0.278, "formation_energy_eV_per_atom": -2.176, "structure_is_from": "the Materials Project"}, {"formula": "O2", "share_of_atoms": 0.056}], "energy_above_that_mixture_meV_per_atom": 53}, "notes_on_the_results": {"notes": ["The states at the Fermi level are averaged over about 0.1 eV. Its bands overlap so little that this average may be what gives it most of them, so they and the Sommerfeld coefficient are only rough.", "Through its 6 O, Mn shares edges with 1 Ga and 1 Rh, and corners with 4 Ga and 4 Rh. Through its 6 O, Ga shares edges with 1 Mn and 1 Rh, and corners with 4 Mn and 4 Rh. Through its 6 O, Rh shares edges with 1 Mn and 1 Ga, and corners with 4 Mn and 4 Ga.", "Occupations of the d shells' natural orbitals, out of 1 for each spin, with U = 1.7 eV on Mn: Mn, majority 0.99, 0.98, 0.97, 0.51, 0.49 and minority 0.32, 0.31, 0.14 × 2, 0.08.", "The electrons with a U may settle in several states, and this is the lowest that a search found in this cell.", "Any gap is under 0.05 eV, as the valence and conduction bands touch or nearly do. They are at most 0.02 eV apart.", "The crystal comes out as a metal with its U, which suits insulators: a U favours moments, and an order of charges or orbitals that would open a gap can be missed."]}, "run_times": {"relaxation_and_ground_state": ["The learned potential PET-OMat, first guess at the structure, which DFT may not use (18 atoms): 8 s on 4 vCPUs (Intel Xeon).", "r²SCAN+U single point, 24 runs (18 atoms): from 13 s (36 k-points, spin-polarised, light settings) to 52 s (75 k-points, spin-polarised) on 4 vCPUs (AMD EPYC), summing to 13 min.", "r²SCAN+U single point, 12 runs (spin-polarised): from 15 s to 34 s (both of those: 36 atoms, 72 k-points, light settings) on 16 vCPUs (AMD EPYC), summing to 4.8 min.", "r²SCAN+U search for the lowest filling of the orbitals, 2 runs (18 atoms, spin-polarised, light settings): 17 s (18 k-points) and 31 s (16 k-points) on 4 vCPUs (AMD EPYC).", "r²SCAN+U relaxation, 2 runs (18 atoms, 216 k-points, spin-polarised, 5 steps): 26 to 32 s each on 16 vCPUs (AMD EPYC).", "r²SCAN+U single point with band energies, 4 runs (18 atoms, 486 k-points, spin-polarised): from 25 s (bands at 6 k-points) to 72 s (bands at 371 k-points) on 16 vCPUs (AMD EPYC), summing to 2.8 min.", "Together these used 3.2 vCPU-hours."]}}